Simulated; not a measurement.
{"formula": "PbNiTeO6", "space_group": "P-31c", "property": "Bader charges", "method": {"name": "r²SCAN+U (U = 2.4 eV on Ni), with Bader's analysis of the density", "program": "our DFT code", "known_error": "In our tests on over 100 crystals, our DFT code's and VASP's mean charges of an element differed by 0.01 e in the median, and by about 0.3 e at most, in perchlorates, where our DFT code's match a calculation with all the electrons."}, "notes": ["A Bader charge is not an oxidation state: in a salt it's usually smaller, and in an alloy it also counts how the atoms share the space.", "Our own script averages the atoms' charges, and gives any maximum of the density on a bond between two like atoms of a non-metal or metalloid to those atoms.", "The values leave out spin–orbit coupling.", "The remaining notes are on the crystal's structure and ground state.", "In our tests on oxides of divalent Mn or Ni, the gap in r²SCAN with a U was mostly too narrow, by up to 1.8 eV.", "r²SCAN+U can choose the wrong magnetic order, or give one to a crystal that really has none."], "structure": {"cell": {"a": 5.32, "c": 8.768}, "sites": [["Pb", "2c", "1/3", "2/3", 0.25], ["Ni", "2b", 0, 0, 0], ["Te", "2d", "2/3", "1/3", 0.25], ["O", "12i", 0.0334, 0.3608, 0.6269]], "relaxed_in": "r²SCAN+U (U = 2.4 eV on Ni)", "starting_structure": "a calculated one from the Alexandria database"}, "values": {"mean_charges_e": {"Pb": 2.18, "Ni": 1.44, "Te": 3.38, "O": -1.17}, "mean_basin_volumes_Å3": {"Pb": 13.6, "Ni": 9.8, "Te": 8.6, "O": 12.6}}, "ground_state": {"method": "r²SCAN+U", "program": "our DFT code", "energy_above_hull_meV_per_atom": 86, "magnetic_order": "antiferromagnetic"}, "run_times": {"this_property": ["Our DFT code, r²SCAN+U single point with Bader charges (18 atoms, 245 k-points, spin-polarised): 57 s on 16 vCPUs (Intel Xeon)."]}}